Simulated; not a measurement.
{"formula": "TiCl2", "space_group": "P-3m1", "property": "magnetic ground state among collinear orders", "method": {"name": "r²SCAN+U+rVV10 (U = 1.4 eV on Ti)", "program": "dft", "known_error": "On oxides and halides with a U in our tests, it told rightly whether a magnet has a net moment or is an antiferromagnet in 158 of 184, missed measured ordered moments by 0.3 μB on average, and gave an order to 10 of 11 that really have none. Its competing phases and elements may have used one too. Put on one zero, their energies agreed within 0.13 meV per atom in nine of ten, but about one magnetic run in fifty ended in another state."}, "notes": ["The moments are spins alone, and a site's is that within a sphere whose radius is about 0.4 of its atom's shortest bond.", "In our tests on five chlorides and bromides, the gap in r²SCAN with a U was up to 1.5 eV too narrow."], "caution": "Some of these results are doubtful; see the notes after them.", "structure": {"cell": {"a": 3.705, "c": 5.792}, "sites": [["Ti", "1a", 0, 0, 0], ["Cl", "2d", "1/3", "2/3", 0.2416]], "relaxed_in": "r²SCAN+U+rVV10 (U = 1.4 eV on Ti)", "starting_structure": "a calculated one from the Materials Project"}, "values": {"magnetic_order": "antiferromagnetic", "kind_of_order_is_decided_in_this_method": false, "net_moment_μB_per_formula_unit": 0.0, "site_moments_μB": {"Ti": [1.54, -1.54]}, "list_of_orders": [{"order": "the ground state's order (spins opposed in 2/3 of the Ti–Ti pairs at 3.74 Å, none at 5.74 Å and 2/3 at 6.48 Å)", "energy_meV_per_magnetic_atom": -26}, {"order": "spins opposed in 2/3 of the Ti–Ti pairs at 3.74 Å, all at 5.74 Å and 2/3 at 6.48 Å", "energy_meV_per_magnetic_atom": -26}, {"order": "spins opposed in 2/3 of the Ti–Ti pairs at 3.74 Å, all at 5.74 Å and 1/3 at 6.48 Å", "energy_meV_per_magnetic_atom": -24}, {"order": "spins opposed in 2/3 of the Ti–Ti pairs at 3.74 Å, none at 5.74 Å and 1/3 at 6.48 Å", "energy_meV_per_magnetic_atom": -24}, {"order": "parallel spins", "energy_meV_per_magnetic_atom": 0}]}, "ground_state": {"method": "r²SCAN+U+rVV10", "program": "dft", "energy_above_hull_meV_per_atom": 0}, "notes_on_the_results": {"notes": ["By their coarse meshes of k-points, the list's energies can be several meV off.", "The crystal's relaxation moved far from the starting structure.", "The lowest calculated mixture of competing phases rests on the fitted energy of Ti, with which that metal's compounds are usually off by 0.1 eV for each of its atoms, and seldom by over 0.3. Alloys and other metal-rich compounds of Ti are left out in r²SCAN+U+rVV10, and one of them might lower the mixture.", "The magnetic order is undecided, since the states that were compared may fill their orbitals differently. The values are for the one that ends lowest. Spins are opposed in 2/3 of the Ti–Ti pairs at 3.71 Å. The spins form alternating (100) layers, 3.2 Å apart.", "This is the lowest state found from 11 collinear starts. The list's distances and energies, per Ti, are from rougher runs with fewer k-points, on the structure relaxed from parallel spins. With the two compared states relaxed and with the full k-points, this state lies 30 meV per Ti below parallel spins. The list leaves out further states, from +0.1 up.", "This order drops a symmetry axis through the Ti ions, whose partly filled d level can then take a filling of its orbitals that parallel spins may have missed. So its difference from parallel spins may not be a coupling of the spins, and the order is in doubt.", "In its magnetic order, a distortion strains the crystal by up to 0.6%, which is averaged out in the structure that is given.", "The electrons with a U may settle in several states, and this is the lowest that a search found in this cell."]}}